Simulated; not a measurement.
{"formula": "C22H14N2", "space_group": "P-1", "property": "spin–orbit splittings at the band edges", "method": {"name": "r²SCAN with spin–orbit coupling", "program": "dft", "known_error": "In our tests on 11 semiconductors with no atom heavier than tellurium, r²SCAN's split-off energies were typically 5% under the measured ones (in Carrier and Wei, arXiv:cond-mat/0403409), while its gaps are usually too narrow, and its spin splittings have had only one test against measurement (Sakano et al., arXiv:1205.3005)."}, "notes": ["The bands, and so the gap, were made self-consistent with spin–orbit coupling, with no atom moved.", "The crystal has an inversion, which with time reversal keeps every level twofold, so no band's spins are split.", "Coordinates of k are in the reciprocal axes of the conventional cell.", "The remaining notes are on the crystal's structure and ground state.", "In a crystal of molecules, the gap in r²SCAN+rVV10 was typically 35 to 45% narrower than by G₀W₀ in our tests."], "structure": {"cell": {"a": 6.29, "b": 6.945, "c": 9.511, "alpha": 103.15, "beta": 99.68, "gamma": 91.79}, "sites": [["C", "2i", 0.0216, 0.4936, 0.3558], ["C", "2i", 0.0632, 1.0022, 0.3177], ["C", "2i", 0.0942, 0.0625, 0.8068], ["C", "2i", 0.1373, 0.7465, 0.0713], ["C", "2i", 0.1815, 0.5532, 0.6132], ["C", "2i", 0.2, 0.5454, 0.467], ["C", "2i", 0.2695, 0.9318, 0.3176], ["C", "2i", 0.3067, 0.8028, 0.189], ["C", "2i", 0.3643, 0.6137, 0.727], ["C", "2i", 0.4318, 0.9826, 0.4447], ["C", "2i", 0.479, 0.3299, 0.1776], ["H", "2i", 0.0399, 0.4874, 0.2437], ["H", "2i", 0.0271, 0.1038, 0.4138], ["H", "2i", 0.1634, 0.6442, 0.9721], ["H", "2i", 0.2547, 0.0085, 0.8091], ["H", "2i", 0.3555, 0.5808, 0.4413], ["H", "2i", 0.3369, 0.2808, 0.0938], ["H", "2i", 0.4627, 0.743, 0.1831], ["N", "2i", 0.0613, 0.1904, 0.9281]], "relaxed_in": "r²SCAN+rVV10", "starting_structure": "a measured one from the Crystallography Open Database"}, "values": {"r²SCAN_gap_without_the_coupling_eV": 2.54, "r²SCAN_gap_with_the_coupling_eV": 2.54, "valence_top_at": "near k = (0.47, 0, −0.44)", "conduction_bottom_at": "zone-boundary point k = (0.5, 0, 0)", "valence_spin_splitting_meV": 0, "valence_spin_splitting_coefficient_α_eV_Å": 0, "conduction_spin_splitting_meV": 0, "conduction_spin_splitting_coefficient_α_eV_Å": 0}, "ground_state": {"method": "r²SCAN+rVV10", "program": "dft", "energy_above_hull_meV_per_atom": 356, "magnetic_order": "none"}, "notes_on_the_results": {"notes": ["Without the coupling, neither edge is a threefold level that lies clear of the other bands, so no split-off energy is given.", "The remaining notes are on the crystal's structure and ground state.", "Its volume ends 7% smaller than in the measured structure from which it began. The calculation leaves out thermal and zero-point expansion."]}, "run_times": {"this_property": ["r²SCAN single point, 2 runs (38 atoms): 7 s (30 k-points) and 12 s (112 k-points) on 16 vCPUs (AMD EPYC).", "r²SCAN single point with band energies, 2 runs (38 atoms, 30 k-points): 8 s (bands at 14 k-points) and 12 s (bands at 106 k-points) on 16 vCPUs (AMD EPYC).", "r²SCAN+SOC single point with band energies (38 atoms, 30 k-points, with a search for the band edges over many further k-points): 19 s on 16 vCPUs (AMD EPYC).", "Together these used 15 vCPU-minutes."]}}